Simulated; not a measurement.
{"property": "adsorption energy", "adsorbate": "BCl3", "adsorbate_name": "boron trichloride", "adsorbate_formula": "BCl3", "surface": "bare RuAl(110)", "series": ["Adsorption of chlorinating gases on bare RuAl(110), changing the gas", "Adsorption of compounds of B on bare RuAl(110), changing the ligands", "Adsorption of the compounds MCl3 on bare RuAl(110), changing the central atom M", "Adsorption of BCl3 on bare silicides and aluminides, changing the compound"], "definition": "The energy of the slab with one adsorbate, less those of the relaxed clean slab and the free adsorbate, so that a negative one means binding. It has no zero-point, thermal or spin–orbit term.", "method": "Plane-wave PAW DFT, with a dipole correction and Gaussian smearing of 0.2 eV, extrapolated to none. r²SCAN+rVV10 relaxed the slabs at a cutoff of 570 eV with a shifted 2×2 mesh, and their energies are single points with a Γ-centred 3×3 mesh. rev-vdW-DF2 and vdW-DF2 each relaxed the lowest structure and its references again, with no search of its own (so a looser form may be lower in it) and with the slab scaled to its own lattice, at 510 eV (570 for vdW-DF2). The free adsorbate is in a box, at Γ with 0.01 eV of smearing. The DFT code's cutoffs are the middle of a smooth edge, and its single points have its search for lower electronic states. The slab's runs have no spin, though r²SCAN+rVV10 would lower the clean one's free energy at this smearing by 0.04 eV by making it magnetic, which is probably an artefact.", "slab": "The slab was cut from the bulk crystal, with 4 atomic layers. The lowest 2 are held at the bulk's places. Its cell has 32 Ru and 32 Al, and one adsorbate on one side, which is 1.00 per nm².", "search": "The learned potential PET-MAD with D3 and another learned potential proposed poses from 208 starts and 48 further moves. DFT took a few steps in 12 trials, and went on to relax 7. The search was for the whole molecule, and didn't look for its reactions, whose products may lie much lower. Starts were put in contact, so a barrier may lie between the gas and a structure here.", "known_errors": "Against 16 measured energies of NH₃ and small organic molecules on Cu, Ag, Au and Pt, r²SCAN+rVV10 failed our check. It missed them by 0.22 eV on average (31% of their mean), always binding too strongly, and changes between like cases by 0.22 eV (42%). The other methods' errors in the energies were 11% in rev-vdW-DF2, 34% in vdW-DF2 and 55% in RPBE (4 cases). None of those adsorbates had B or Cl. Against the RPA on its own structures, on Cu, Ru, Mo and TiN, r²SCAN+rVV10 bound molecules more strongly by 0.42 eV on average (44%, in 38 cases), and atoms and radicals by 0.45 eV (12%, in 17). rev-vdW-DF2 did so by 21% and 13%. In 70 random cases, two searches that were at least as thorough as this one differed by over 0.05 eV in five (by up to 1.2 eV, or about 50%), and in a sixth only one of them found a minimum with the molecule whole. So a lower structure is missed in a few per cent or more. In 25 cases, 1.3 to 2 times the area moved the energy by 0.02 eV on average (1%), and 0.19 at most. On ten metallic faces two more held layers moved CO's and O's energies by 0.06 eV on average (2%), and by 0.13 at most.", "adsorption_energy_eV": {"r²SCAN+rVV10": -0.85, "rev-vdW-DF2": -0.71, "vdW-DF2": -0.37}, "agreement": "The 3 functionals agree on the sign. They span 0.48 eV, or 56% of r²SCAN+rVV10's value.", "lower_product_from_another_start": {"about": "So in r²SCAN+rVV10 the whole adsorbate is at best metastable. The barrier to this wasn't calculated and may be high, and other products may lie lower.", "binding": "It is split into BCl2 (bonded to the surface's Ru) and Cl (bonded to the surface's Al and Ru). Within the adsorbate 1 B–Cl bond opened.", "energy_from_the_same_zero_eV": {"r²SCAN+rVV10": -2.76, "rev-vdW-DF2": -2.41, "vdW-DF2": -1.25}}, "log10_of_the_desorption_rate_per_s": {"about": "Only an estimate, which takes the binding energy for the barrier. Its prefactor of 1e16 per second is assumed, and could be off by two or three powers of ten. Each 0.1 eV of error in the energy is about another, and r²SCAN+rVV10 mostly binds too strongly, so the true rate is probably higher, and may lie outside the range. A reaction may come first.", "150 °C": {"r²SCAN+rVV10": 6, "range_over_the_functionals": [6, 12]}, "300 °C": {"r²SCAN+rVV10": 9, "range_over_the_functionals": [9, 13]}}, "in_r²SCAN+rVV10": {"geometry": {"about": "A bond here is a distance within 0.4 Å of the sum of two covalent radii, or 0.3 Å with H.", "binding": "2 of its Cl are each bonded to 1 Ru of the surface.", "bonds_to_the_surface": {"adsorbate Cl (which had bonds to 1 B) to surface Ru": {"ang": [2.55, 2.55], "bond_index_ICOBI": [0.18, 0.18]}}, "height_of_its_lowest_Cl_over_the_outermost_Al_and_Ru_ang": 2.64, "its_most_changed_bonds_free_and_adsorbed_ang": {"B–Cl": [[1.739, 1.752], [1.739, 1.751], [1.739, 1.729]]}, "largest_move_in_the_slab_but_for_H_ang": {"Ru": 0.09}, "shortest_distance_to_its_periodic_images_ang": 8.86}, "parts_of_the_energy_eV": {"straining_the_slab": 0.06, "straining_the_adsorbate": 0.01, "joining_the_two_in_those_shapes": -0.92}, "rVV10's_term_within_the_whole_eV": -0.34, "bader_charges_e": {"net_on_the_adsorbate's_atoms": -0.05, "at_its_closest_bonds_before_and_after": {"adsorbate Cl (which had bonds to 1 B)": [-0.71, -0.71], "surface Ru": [-1.84, -1.72]}}, "dipole_of_the_free_adsorbate_debye": 0.0, "work_function_clean_and_covered_eV": [4.82, 4.17], "d_band_centre_of_the_clean_site_from_the_fermi_level_eV": {"Ru": -0.92}, "vibrations": {"about": "Harmonic and unscaled. The slab is fixed but for atoms bonded to the adsorbate (unless 6.5 or more times as heavy as their partner), so some modes are partly the slab's. The zero-point change is with all of it fixed. The adsorbed list has only modes with over 12% of their kinetic energy on the adsorbate. Modes against the surface are rough, and those under 100 cm⁻¹ aren't listed.", "free_per_cm": [956, 953, 471, 455, 254, 254], "adsorbed_per_cm": [968, 882, 457, 421, 280, 270, 105], "change_of_zero_point_energy_on_adsorption_eV": 0.02}, "structure": {"about": "In Å, from the slab's nearest atom, with z along the outward normal.", "cell_ang": [[11.907, 0.0, 0.0], [-5.954, 8.42, 0.0], [0.0, 0.0, 27.0]], "adsorbate": ["B 1.50 0.00 3.42", "Cl 1.50 0.01 5.14", "Cl 3.02 0.00 2.55", "Cl -0.03 0.00 2.55"], "nearest_atoms_of_the_slab": ["Ru 0.00 0.00 0.00", "Ru 2.99 0.00 0.00", "Al 4.48 -2.10 -0.10", "Al -1.49 2.10 -0.10", "Al 4.48 2.10 -0.11", "Al -1.49 -2.10 -0.11", "Al 1.49 2.12 -0.13", "Al 1.50 -2.12 -0.13", "Ru 5.98 0.00 -0.10", "Ru -2.99 0.00 -0.10"]}}, "as_the_other_functionals_relaxed_it": {"rev-vdW-DF2": {"lattice_longer_by_percent": 0.5, "bond_from_its_Cl_to_Ru_ang": 2.56}, "vdW-DF2": {"lattice_longer_by_percent": 2.7, "binding": "Its Cl is near enough to the surface's Ru for a long or partial bond.", "distance_from_its_Cl_to_Ru_ang": 3.11}}, "orbital_levels_from_the_vacuum_eV": {"about": "An empty level within 1.2 eV of the vacuum is left out.", "r²SCAN+rVV10": {"free_adsorbate": {"highest_filled": -8.0, "lowest_empty": -2.4}}}, "runs_below": "They are those on the slab with its adsorbate, and any that ran out of memory. The references' had like inputs, and are left out with their warnings. The first steps were stopped after six on purpose, which the DFT code can call a failure.", "run_times": ["relaxations with a learned potential, and not DFT (68 atoms): 19 s on one shared H100.", "search for poses with the learned potential PET-MAD-S 1.6.0 and D3 (68 atoms): 541 s on 16 vCPUs (AMD EPYC).", "r²SCAN+rVV10 first steps from several poses in the DFT code, 4 runs (68 atoms): 158 to 1,007 s each on 8 vCPUs (AMD EPYC, Intel Xeon).", "r²SCAN+rVV10 relaxation, 6 runs (68 atoms): 228 to 990 s each on 8 vCPUs (AMD EPYC, Intel Xeon).", "r²SCAN+rVV10 forces at displaced structures, for vibrations, in the DFT code (68 atoms): 4,889 s on 8 vCPUs (Intel Xeon).", "r²SCAN+rVV10 single point, 2 runs (68 atoms): 209 to 544 s each on 8 vCPUs (AMD EPYC).", "rev-vdW-DF2 relaxation, 2 runs (68 atoms): 62 to 120 s each on 8 vCPUs (AMD EPYC, Intel Xeon).", "rev-vdW-DF2 single point, 2 runs (68 atoms): 54 to 95 s each on 8 vCPUs (AMD EPYC, Intel Xeon).", "vdW-DF2 relaxation, 2 runs (68 atoms): 129 to 212 s each on 8 vCPUs (AMD EPYC, Intel Xeon).", "vdW-DF2 single point, 2 runs (68 atoms): 61 to 90 s each on 8 vCPUs (AMD EPYC, Intel Xeon)."]}